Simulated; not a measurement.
{"formula": "La4MgGa", "space_group": "Pm", "property": "magnetic moments under pressure", "method": {"name": "r²SCAN, from cells of slightly less and more volume with the shape and atoms relaxed, at 0 K", "program": "dft", "known_error": "In our tests of r²SCAN on three strongly magnetic metals, the net moment's fall with pressure was within 12% of the measured one in two of them, but three times too small in YFe₂, and in 29 crystals whose d ln m/d ln V was 1 or more, another meta-GGA found no magnetic order in half, and typically differed by a factor of two in the rest."}, "caution": "The crystal's structure or ground state is in some doubt; see the notes after the results.", "structure": {"cell": {"a": 3.768, "b": 5.506, "c": 8.887, "beta": 99.46}, "sites": [["La", "1a", 0, 0, 0], ["La", "1a", 0.3212, 0, 0.691], ["La", "1b", 0.1764, 0.5, 0.2253], ["La", "1b", 0.906, 0.5, 0.6159], ["Mg", "1a", 0.6873, 0, 0.359], ["Ga", "1b", 0.5207, 0.5, 0.9158]], "relaxed_in": "r²SCAN", "starting_structure": "a calculated one from the Alexandria database"}, "values": {"log_moment_slope_with_log_volume": 4.0, "hydrostatic_bulk_modulus_GPa": 34.5}, "ground_state": {"method": "r²SCAN", "program": "dft", "energy_above_hull_meV_per_atom": 84, "magnetic_order": "ferromagnetic", "kind_of_order_is_decided_in_this_method": false}, "notes_on_the_results": {"notes": ["With 2% less and more volume (steps of 0.02 in ln V), and the shape and atoms relaxed, in the same magnetic order, the pressure changes by +0.71 and −0.67 GPa, which is a bulk modulus of 34.5 GPa. Each 1% of volume changes a by 0.47%, b by 0.26% and c by 0.31%, and the angles too.", "The integral of the spin density's size, which is 0.12 μB per atom, changes by −8.59% when squeezed and by +7.42% when stretched, so d ln m/d ln V is 4.00. The net moment changes by −0.064 and +0.053 μB per formula unit.", "The remaining notes are on the crystal's structure and ground state.", "Started from a learned potential's guess instead, DFT relaxes the crystal into another form, with space group Amm2 and 32.04 Å³ per atom, which is 31 meV per atom lower, and which the energy above the hull doesn't count.", "The magnetic order is undecided, since a rougher run with opposed spins, which are slight within the atomic spheres, ended near or below parallel spins and wasn't followed up. DFT often gives a metal weak moments that the real one lacks, so this one's may not be real."]}, "run_times": {"this_property": ["r²SCAN relaxation in a fixed cell, 9 runs (6 atoms, 528 k-points, spin-polarised): from 48 s (2 steps) to 6.9 min (6 steps) on 16 vCPUs, summing to 28 min."]}}